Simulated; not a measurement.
{"property": "hyperfine couplings of a paramagnetic defect, as ESR and ENDOR would see them", "host": "wurtzite AlN", "formula": "AlN", "defect": "B on a site of Al next to C on a site of N", "symbol": "B_Al–C_N", "charge": 2, "spin_S": "1/2", "method": "Every coupling is calculated by DFT, and not measured, in the plane-wave PAW program VASP 6.6.1 (a patched build), with the tensors as in Szász, Hornos, Marsman and Gali (Phys. Rev. B 88, 075202). Each is under its method's name: the screened hybrid HSE06; DD-PBE0, an unscreened hybrid with a share of 1/ε∞ = 0.236 of exact exchange (with ε∞ from r²SCAN in our DFT code); the meta-GGA r²SCAN; or the GGA PBEsol. With less exact exchange a trapped carrier tends to spread further. The cell has 160 sites, on r²SCAN's lattice from our DFT code, with the Γ point alone, a cutoff of 400 eV and the PAW files Al_GW, B, C and N. The starting structure and the spin came from an earlier search over sites, shapes and spins, in r²SCAN and HSE06 in our DFT code. HSE06 relaxed it at that spin, aiming at forces under 0.05 eV/Å. Each method was then made self-consistent at that one structure and spin, from HSE06's orbitals. To show the one k-point's error, which is probably smaller in the hybrids, PBEsol was also run on a 2×2×2 Monkhorst–Pack mesh. The contact term includes VASP's perturbative term for the core's polarisation at B, C and N, which VASP finds with a GGA's potential in every method. It leaves out the frozen core's polarisation at Al. The calculation is scalar-relativistic, with no spin–orbit coupling, and so has no g shift and no orbital term. It has no vibrations either. Nuclear spins, moments and abundances are from EasySpin's table, after Stone (IAEA INDC(NDS)-0658 and 0650).", "lab_check": "For nuclei other than transition-metal guests' own, the method passed its check against 73 measured couplings of 45 centres: HSE06's median error in a coupling's size was 7%, with 65 within 30%. DD-PBE0's was 7%, r²SCAN's 10% and PBEsol's 19%. HSE06's median error in 16 measured quadrupole couplings' sizes was 8%, and 58 of 71 centres had the point group of their source's model. Signs weren't checked, and many of the measured values were read from abstracts or from others' tables. Another 8 measured centres have no finished calculation.", "known_error": "In tests in HSE06 on a few centres, the largest coupling of the atom with the most spin changed by up to 7% in a cell twice as large (5 centres, in SiC, AlN, Si₃N₄ and HfO₂), by up to 3% with a higher cutoff and finer grids (9 centres), and by under 1% when relaxed further (10). In the first two of those tests, weaker couplings changed by up to 11% and 6%. All of those were at the Γ point. For five more centres in smaller cells of InGaZnO₄, In₂O₃ and ZnO, three of them at a mean-value point, the higher cutoff and finer grids changed none by over 4%. In narrower gaps the spin reaches further, and the errors are larger: for Se⁺ in Si, in PBEsol, 512 sites on a mesh changed the nearest Si's coupling by about 20%, and a weaker one by over a factor of two. Each PAW file was tested on a few small radicals or free ions, against all-electron X2C in PySCF in the same functional, with the coupling's operator by our own code. Each isotope below has VASP's error in a for the worst test with s-like spin, and for the worst with pure p or d spin, whose a comes from polarisation alone, where there was such a test. Those errors are percentages of the all-electron HSE06 value, and a positive one lies on the side away from zero. With p or d spin, much of r²SCAN's and PBEsol's difference from HSE06 in a is this error in the core's treatment, so b and the atoms' spins compare the functionals more fairly. The field gradients weren't tested in that way. Quadrupole couplings of B, Zn, Ga, Ge and In may be somewhat off. Searching 61 defects again, with three times the random moves, found a lower state at 7 of their 183 stable charges (4%).", "definitions": "Couplings are for H = S·A·I, with the state's whole spin S, and include the sign of the isotope's magnetic moment. The isotropic part a is the contact term. The axial part b is half of the dipolar principal value of largest size, so an axial tensor has a + 2b along its axis and a − b across it. At g = 2, 28.0 MHz splits a line by 1 mT. Vzz is the electric field gradient's principal value of largest size, and η is |Vxx − Vyy|/|Vzz|. In the methods other than HSE06, b and Vzz are from the principal values whose axes lie nearest to HSE06's. An atom's spin is the net spin, in electrons, of all the space that is nearer to it than to any other atom, so a vacancy's is shared among its neighbours. The parts by angular momentum are those within its PAW sphere, which misses much of a diffuse orbital and can take in some of a neighbour's. Places are in Å from the defect's middle. They and the axes are in the Cartesian frame of the primitive cell below. A small v is a vacancy.", "notes": ["The quadrupole coupling of Al may be somewhat too small, through its PAW file."], "structure_in_HSE06": {"in_words": "One B lies 0.51 Å from a 4-fold site of Al, with 2 N at 1.50 to 1.51 Å and 1 C at 1.54 Å. One C lies between the sites, with 1 N at 1.53 Å, 1 B at 1.54 Å and 2 Al at 2.33 Å. A 4-fold site of N is empty, 2.15 Å from the B and 1.30 Å from the C. Those two atoms are 1.54 Å apart. Of the host's other atoms, these have drawn together: Al–N from 3.08 to 2.23 Å.", "atoms_as_element_x_y_z_spin": ["B -1.00 0.58 -0.19 0.00", "C 0.15 -0.08 0.60 0.63", "N -0.82 2.05 -0.45 0.02", "N -2.19 -0.31 -0.45 0.02", "N -0.47 0.27 1.96 0.08", "Al 2.40 0.46 0.34 0.05", "Al 0.80 -2.30 0.34 0.05", "Al 1.00 -0.57 2.78 0.00", "Al 0.85 -0.49 -3.02 0.00"]}, "spin_on_all_atoms_by_element": {"HSE06": {"Al": 0.14, "B": 0.0, "C": 0.63, "N": 0.23}, "DD-PBE0": {"Al": 0.14, "B": 0.0, "C": 0.63, "N": 0.23}, "r²SCAN": {"Al": 0.14, "B": -0.01, "C": 0.63, "N": 0.24}, "PBEsol": {"Al": 0.16, "B": 0.0, "C": 0.57, "N": 0.28}, "PBEsol on the mesh": {"Al": 0.16, "B": 0.0, "C": 0.57, "N": 0.28}}, "isotopes": {"¹³C": {"I": "1/2", "γ/2π_MHz/T": 10.708, "natural_abundance_percent": 1.07, "tests_on_radicals": {"with s-like spin": {"all_electron_a_in_HSE06_MHz": 288, "VASP's_error_percent": {"HSE06": 1, "r²SCAN": 9, "PBEsol": 5}}, "with pure p spin": {"all_electron_a_in_HSE06_MHz": 83.2, "VASP's_error_percent": {"HSE06": 5, "r²SCAN": 40, "PBEsol": 19}}, "VASP's_error_in_b_in_HSE06_percent": 3}}, "¹¹B": {"I": "3/2", "γ/2π_MHz/T": 13.663, "Q_barn": 0.04059, "natural_abundance_percent": 80.1, "tests_on_radicals": {"with s-like spin": {"all_electron_a_in_HSE06_MHz": 375, "VASP's_error_percent": {"HSE06": 1, "r²SCAN": 2, "PBEsol": 4}}, "with pure p spin": {"all_electron_a_in_HSE06_MHz": -22.0, "VASP's_error_percent": {"HSE06": 99, "r²SCAN": -81, "PBEsol": 5}}, "VASP's_error_in_b_in_HSE06_percent": 2}}, "²⁷Al": {"I": "5/2", "γ/2π_MHz/T": 11.103, "Q_barn": 0.1466, "natural_abundance_percent": 100.0, "tests_on_radicals": {"with s-like spin": {"all_electron_a_in_HSE06_MHz": 640, "VASP's_error_percent": {"HSE06": -1, "r²SCAN": -5, "PBEsol": 0}}, "with pure p spin": {"all_electron_a_in_HSE06_MHz": -118, "VASP's_error_percent": {"HSE06": 4, "r²SCAN": 11, "PBEsol": -4}}, "VASP's_error_in_b_in_HSE06_percent": 0}}, "¹⁴N": {"I": "1", "γ/2π_MHz/T": 3.078, "Q_barn": 0.02044, "natural_abundance_percent": 99.632, "tests_on_radicals": {"with s-like spin": {"all_electron_a_in_HSE06_MHz": 127, "VASP's_error_percent": {"HSE06": 2, "r²SCAN": 13, "PBEsol": 5}}, "with pure p spin": {"all_electron_a_in_HSE06_MHz": 26.2, "VASP's_error_percent": {"HSE06": 6, "r²SCAN": 67, "PBEsol": 22}}, "VASP's_error_in_b_in_HSE06_percent": 3}}}, "about_the_shells": "No symmetry was imposed on the runs. The approximate point group has those of the crystal's operations that keep the nearby atoms within 0.07 Å (0.2 Å in a flexible network, if its bonds match), and the main spins and their couplings within 15%, in HSE06 or on a mesh if one was run. Spins and tensors are averaged over it, since the supercell and its k-point often have less symmetry than the defect. Where they split like nuclei by more than that, the group found is too low. A shell is the nuclei of one element that lie about as far from the defect's middle and whose principal values match within about 5% of the largest, by symmetry or by chance. Its values are their mean, and its place, neighbours and axis are those of one of them. Only the defect's own atoms, those with the most spin and the most strongly coupled are given, and none that lies nearly as close to the defect's image in the next cell. The values are for one frozen structure, whose spin can be gathered on fewer atoms than ESR finds. A real centre that hops or tunnels between like distortions shows their average, and one on another of the host's sites may differ.", "approximate_point_group": "Cs", "shells": [{"nucleus": "¹³C", "count": 1, "role": "the defect's own and the one with the most spin in HSE06", "place_Å": "0.15 -0.08 0.60", "neighbours": "1 N at 1.53 Å, 1 B at 1.54 Å and 2 Al at 2.33 Å", "spin_on_each_atom": {"HSE06": 0.63, "DD-PBE0": 0.629, "r²SCAN": 0.631, "PBEsol": 0.568, "PBEsol on the mesh": 0.567}, "spin_in_its_sphere_in_HSE06": {"s": 0.021, "p": 0.325}, "isotropic_a_MHz": {"HSE06": 70.0, "DD-PBE0": 68.7, "r²SCAN": 129, "PBEsol": 52.7, "PBEsol on the mesh": 52.5}, "core's_part_of_a_in_HSE06_MHz": -68.7, "axial_b_MHz": {"HSE06": 59.4, "DD-PBE0": 59.4, "r²SCAN": 61.8, "PBEsol": 53.4, "PBEsol on the mesh": 53.3}, "principal_values_in_HSE06_MHz": [189, 11.6, 9.46], "axis_of_b_in_HSE06": "0.50 0.87 0.00"}, {"nucleus": "¹¹B", "count": 1, "role": "the defect's own", "place_Å": "-1.00 0.58 -0.19", "from_the_nearest_atom_with_the_most_spin_Å": 1.54, "neighbours": "2 N at 1.50 to 1.51 Å and 1 C at 1.54 Å", "spin_on_each_atom": {"HSE06": -0.004, "DD-PBE0": -0.004, "r²SCAN": -0.008, "PBEsol": -0.001, "PBEsol on the mesh": -0.001}, "spin_in_its_sphere_in_HSE06": {"s": -0.005, "p": -0.011}, "isotropic_a_MHz": {"HSE06": -22.5, "DD-PBE0": -22.2, "r²SCAN": -24.9, "PBEsol": -18.2, "PBEsol on the mesh": -18.2}, "core's_part_of_a_in_HSE06_MHz": 1.58, "axial_b_MHz": {"HSE06": 1.9, "DD-PBE0": 1.9, "r²SCAN": 1.89, "PBEsol": 1.78, "PBEsol on the mesh": 1.78}, "principal_values_in_HSE06_MHz": [-25.6, -23.1, -18.7], "axis_of_b_in_HSE06": "0.71 -0.41 0.58", "quadrupole_coupling_eQVzz/h_MHz": {"HSE06": 4.47, "DD-PBE0": 4.47, "r²SCAN": 4.46, "PBEsol": 4.18, "PBEsol on the mesh": 4.18}, "η_in_HSE06": 0.16}, {"nucleus": "²⁷Al", "count": 2, "place_Å": "-0.66 2.17 2.63", "from_the_nearest_atom_with_the_most_spin_Å": 3.13, "neighbours": "4 N at 1.86 to 2.02 Å", "spin_on_each_atom": {"HSE06": 0.016, "DD-PBE0": 0.016, "r²SCAN": 0.016, "PBEsol": 0.018, "PBEsol on the mesh": 0.017}, "spin_in_its_sphere_in_HSE06": {"s": 0.004, "p": 0.007, "d": 0.002}, "isotropic_a_MHz": {"HSE06": 33.7, "DD-PBE0": 34.0, "r²SCAN": 36.1, "PBEsol": 36.4, "PBEsol on the mesh": 34.5}, "axial_b_MHz": {"HSE06": 3.34, "DD-PBE0": 3.36, "r²SCAN": 3.3, "PBEsol": 3.55, "PBEsol on the mesh": 3.55}, "principal_values_in_HSE06_MHz": [40.4, 30.4, 30.3], "axis_of_b_in_HSE06": "-0.20 0.90 0.38", "quadrupole_coupling_eQVzz/h_MHz": {"HSE06": 7.62, "DD-PBE0": 7.63, "r²SCAN": 7.28, "PBEsol": 7.5, "PBEsol on the mesh": 7.46}, "η_in_HSE06": 0.59}, {"nucleus": "²⁷Al", "count": 2, "place_Å": "0.80 -2.30 0.34", "from_the_nearest_atom_with_the_most_spin_Å": 2.33, "neighbours": "3 N at 1.85 to 1.89 Å and 1 C at 2.33 Å", "spin_on_each_atom": {"HSE06": 0.045, "DD-PBE0": 0.045, "r²SCAN": 0.042, "PBEsol": 0.046, "PBEsol on the mesh": 0.047}, "spin_in_its_sphere_in_HSE06": {"s": 0.002, "p": 0.014, "d": 0.006}, "isotropic_a_MHz": {"HSE06": 16.7, "DD-PBE0": 17.0, "r²SCAN": 18.6, "PBEsol": 23.4, "PBEsol on the mesh": 26.3}, "axial_b_MHz": {"HSE06": 7.37, "DD-PBE0": 7.38, "r²SCAN": 7.06, "PBEsol": 7.12, "PBEsol on the mesh": 7.08}, "principal_values_in_HSE06_MHz": [31.4, 9.61, 9.0], "axis_of_b_in_HSE06": "-0.34 0.94 -0.09", "quadrupole_coupling_eQVzz/h_MHz": {"HSE06": 15.8, "DD-PBE0": 15.7, "r²SCAN": 15.0, "PBEsol": 14.8, "PBEsol on the mesh": 14.7}, "η_in_HSE06": 0.29}, {"nucleus": "¹⁴N", "count": 1, "place_Å": "-0.47 0.27 1.96", "from_the_nearest_atom_with_the_most_spin_Å": 1.53, "neighbours": "1 C at 1.53 Å and 3 Al at 1.88 to 2.02 Å", "spin_on_each_atom": {"HSE06": 0.075, "DD-PBE0": 0.075, "r²SCAN": 0.074, "PBEsol": 0.087, "PBEsol on the mesh": 0.087}, "spin_in_its_sphere_in_HSE06": {"s": 0.001, "p": 0.042}, "isotropic_a_MHz": {"HSE06": 0.02, "DD-PBE0": -0.13, "r²SCAN": 4.72, "PBEsol": -0.99, "PBEsol on the mesh": -0.93}, "core's_part_of_a_in_HSE06_MHz": -3.56, "axial_b_MHz": {"HSE06": 4.35, "DD-PBE0": 4.36, "r²SCAN": 4.09, "PBEsol": 4.61, "PBEsol on the mesh": 4.61}, "principal_values_in_HSE06_MHz": [8.72, -4.67, -3.99], "axis_of_b_in_HSE06": "0.50 0.87 0.00", "quadrupole_coupling_eQVzz/h_MHz": {"HSE06": 3.57, "DD-PBE0": 3.57, "r²SCAN": 3.67, "PBEsol": 3.28, "PBEsol on the mesh": 3.25}, "η_in_HSE06": 0.27}, {"nucleus": "¹⁴N", "count": 2, "place_Å": "-2.19 -0.31 -0.45", "from_the_nearest_atom_with_the_most_spin_Å": 2.57, "neighbours": "1 B at 1.51 Å and 3 Al at 1.92 to 2.00 Å", "spin_on_each_atom": {"HSE06": 0.025, "DD-PBE0": 0.025, "r²SCAN": 0.027, "PBEsol": 0.027, "PBEsol on the mesh": 0.028}, "spin_in_its_sphere_in_HSE06": {"s": 0.002, "p": 0.017}, "isotropic_a_MHz": {"HSE06": 5.57, "DD-PBE0": 5.54, "r²SCAN": 6.12, "PBEsol": 4.83, "PBEsol on the mesh": 4.94}, "core's_part_of_a_in_HSE06_MHz": -1.22, "axial_b_MHz": {"HSE06": 1.43, "DD-PBE0": 1.44, "r²SCAN": 1.56, "PBEsol": 1.52, "PBEsol on the mesh": 1.51}, "principal_values_in_HSE06_MHz": [8.43, 4.16, 4.1], "axis_of_b_in_HSE06": "0.90 -0.18 0.39", "quadrupole_coupling_eQVzz/h_MHz": {"HSE06": -1.21, "DD-PBE0": -1.21, "r²SCAN": -1.22, "PBEsol": -1.14, "PBEsol on the mesh": -1.11}, "η_in_HSE06": 0.92}, {"nucleus": "¹⁴N", "count": 2, "place_Å": "-0.68 -3.13 -0.41", "from_the_nearest_atom_with_the_most_spin_Å": 3.32, "neighbours": "4 Al at 1.86 to 1.93 Å", "spin_on_each_atom": {"HSE06": 0.024, "DD-PBE0": 0.024, "r²SCAN": 0.025, "PBEsol": 0.026, "PBEsol on the mesh": 0.027}, "spin_in_its_sphere_in_HSE06": {"s": 0.002, "p": 0.017}, "isotropic_a_MHz": {"HSE06": 4.19, "DD-PBE0": 4.17, "r²SCAN": 4.85, "PBEsol": 3.76, "PBEsol on the mesh": 3.86}, "core's_part_of_a_in_HSE06_MHz": -1.2, "axial_b_MHz": {"HSE06": 1.37, "DD-PBE0": 1.37, "r²SCAN": 1.47, "PBEsol": 1.41, "PBEsol on the mesh": 1.42}, "principal_values_in_HSE06_MHz": [6.94, 2.84, 2.81], "axis_of_b_in_HSE06": "0.33 0.91 0.26", "quadrupole_coupling_eQVzz/h_MHz": {"HSE06": 0.47, "DD-PBE0": 0.47, "r²SCAN": 0.5, "PBEsol": 0.45, "PBEsol on the mesh": 0.44}, "η_in_HSE06": 0.95}, {"nucleus": "²⁷Al", "count": 2, "place_Å": "-0.70 -4.97 0.18", "from_the_nearest_atom_with_the_most_spin_Å": 4.97, "neighbours": "4 N at 1.88 to 1.93 Å", "spin_on_each_atom": {"HSE06": 0.002, "DD-PBE0": 0.002, "r²SCAN": 0.003, "PBEsol": 0.003, "PBEsol on the mesh": 0.003}, "spin_in_its_sphere_in_HSE06": {"s": 0.001, "p": 0.001}, "isotropic_a_MHz": {"HSE06": 4.45, "DD-PBE0": 4.54, "r²SCAN": 5.03, "PBEsol": 5.42, "PBEsol on the mesh": 5.29}, "axial_b_MHz": {"HSE06": 0.57, "DD-PBE0": 0.57, "r²SCAN": 0.61, "PBEsol": 0.63, "PBEsol on the mesh": 0.63}, "principal_values_in_HSE06_MHz": [5.59, 3.96, 3.81], "axis_of_b_in_HSE06": "-0.06 0.92 -0.38", "quadrupole_coupling_eQVzz/h_MHz": {"HSE06": 2.38, "DD-PBE0": 2.38, "r²SCAN": 2.33, "PBEsol": 2.3, "PBEsol on the mesh": 2.29}, "η_in_HSE06": 0.97}], "agreement_between_methods": {"about": "Each is against HSE06. The overlap is 1 − Σ|s − s′|/Σ(|s| + |s′|) over all atoms, and is 1 where their spins are the same. The counts and the mean are over the shells above that have a principal value of 5 MHz or more in HSE06, and the mean is of the changes' sizes, in the principal value whose axis lies nearest to that of HSE06's largest. DD-PBE0 has nearly HSE06's share of exact exchange in this host, so their agreement is little test.", "DD-PBE0": {"overlap_of_the_atoms'_spins": 1.0, "shells_with_the_same_sign_of_a": "7 of 8", "same_strongest_shell": true, "mean_change_in_the_largest_principal_value_percent": 1}, "r²SCAN": {"overlap_of_the_atoms'_spins": 0.98, "shells_with_the_same_sign_of_a": "8 of 8", "same_strongest_shell": true, "mean_change_in_the_largest_principal_value_percent": 17}, "PBEsol": {"overlap_of_the_atoms'_spins": 0.94, "shells_with_the_same_sign_of_a": "7 of 8", "same_strongest_shell": true, "mean_change_in_the_largest_principal_value_percent": 12}}, "host_crystal": {"space_group": "P6_3mc", "primitive_cell_Å": ["3.1071 0.0000 0.0000", "-1.5536 2.6908 0.0000", "0.0000 0.0000 4.9789"], "supercell_matrix": [[-4, 0, 0], [1, -2, 2], [2, 5, 0]], "nearest_image_Å": 12.4}, "run_times": ["a rough start in PBEsol or PBEsol+U, an HSE06 relaxation, and the couplings in HSE06 and then in the three other methods, and in PBEsol on a mesh, in VASP (160 atoms): 2,327 s on 16 vCPUs (AMD EPYC)."]}